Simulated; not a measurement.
{"formula": "YbSe", "space_group": "Fm-3m", "property": "relaxed structure and ground state", "method": {"name": "PBE", "program": "VASP 6.6.1", "in_general": "The crystal is relaxed with density functional theory in VASP, a plane-wave PAW code, using PBE, a GGA functional, with spin. DFT starts from a learned potential's guess (PET-MAD or PET-OMat) where that lies near the starting structure, and from the starting structure too where the guess goes far. A few collinear magnetic orders are tried wherever a moment survives, and the relaxation keeps the starting symmetry unless such an order lowers it. All this is at 0 K, for perfectly ordered crystals, without zero-point energy, spin–orbit coupling, a Hubbard U or long-range dispersion forces. VASP gives the energies, forces and stresses, and our own optimiser moves the atoms and the cell, with the stress corrected for the finite cutoff."}, "caution": "Some of these results are doubtful; see the notes after them.", "values": {"volume_Å3_per_atom": 25.02, "density_g_per_cm3": 8.36, "formation_energy_eV_per_atom": -1.922, "band_gap_eV": 0.0, "magnetic_order": "none"}, "structure": {"cell": {"a": 5.85}, "sites": [["Yb", "4a", 0, 0, 0], ["Se", "4b", 0.5, 0.5, 0.5]], "relaxed_in": "PBE", "starting_structure": "a measured one from the Crystallography Open Database", "before_relaxation": {"space_group": "Fm-3m", "cell": {"a": 5.867}, "sites": [["Yb", "4a", 0, 0, 0], ["Se", "4b", 0.5, 0.5, 0.5]]}}, "measured": ["Measured at an unlisted temperature: a = 5.867 Å (Wyckoff, Crystal Structures, volume 1, 1963; COD 9008774). The relaxed volume is 0.9% smaller."], "notes_on_the_results": {"notes": ["Relaxed YbSe: space group Fm-3m, 2 atoms in the primitive cell, 25.02 Å³ per atom, 8.36 g/cm³", "Neighbours: Yb has 6 Se at 2.92 Å [YbSe₆ octahedron]. Se has 6 Yb at 2.92 Å.", "Formation energy: −1.922 eV per atom, from fcc Yb (space group Fm-3m) and trigonal Se (space group P3_121).", "Magnetism: no moments. No lower state came from starting with parallel spins.", "Band gap (PBE): none, as the valence and conduction bands overlap, by at least 0.14 eV. The density of states at the Fermi level, averaged over about 0.1 eV, is 0.53 per eV per atom. But PBE puts ytterbium's filled 4f states too high, which often closes a gap. The electrons here nearly fill whole bands, so the real crystal may well be a semiconductor."], "on_the_method": {"caveats": ["The density of states at the Fermi level, averaged over about 0.1 eV, is 0.53 per eV per atom. But PBE puts ytterbium's filled 4f states too high, which often closes a gap."]}}, "run_times": {"this_calculation": ["VASP, PBE single point, 3 runs (2 atoms, light settings): from 8 s (9×9×9 k-mesh) to 16 s (5×5×5 k-mesh, spin-polarised) on 16 vCPUs, summing to 37 s.", "The learned potential PET-OMat, finite-difference Hessian to precondition DFT's relaxation, 2 runs (2 atoms): 7 to 8 s each on 4 vCPUs (AMD EPYC).", "VASP, PBE relaxation, 2 runs (2 atoms): 27 s (13×13×13 k-mesh, 2 steps) and 31 s (1,024 k-points, 4 steps) on 16 vCPUs.", "VASP, PBE single point with band energies (2 atoms, 1,024 k-points, bands at 96 k-points): 15 s on 16 vCPUs (AMD EPYC).", "Together these used 30 vCPU-minutes."]}}